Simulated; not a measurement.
{"formula": "Y3AgAl", "space_group": "Cmcm", "property": "orbital make-up of the electronic states", "method": {"name": "r²SCAN, with Löwdin's projections of the states", "program": "our DFT code", "known_error": "In our tests on 61 crystals, our DFT code and VASP agreed within 0.05 eV on a centre and 1 point on a share nine times in ten, but another choice of orbitals often changes a share by 10 to 60% of itself, and typically moves a centre by 0.1 eV, or by 0.3 for an early metal's d and 0.7 for a metal's p."}, "notes": ["Our DFT code projects the states on free atoms' orbitals, made orthogonal by Löwdin's method, and our own script averages over energy, so counts and shares are approximate.", "The remaining notes are on the crystal's structure and ground state.", "r²SCAN can give a metal moments that are too large, or that the real one lacks, and can choose the wrong order."], "structure": {"cell": {"a": 5.154, "b": 19.497, "c": 5.191}, "sites": [["Y", "4c", 0, 0.0639, 0.25], ["Y", "4c", 0, 0.2491, 0.25], ["Y", "4c", 0, 0.4337, 0.25], ["Ag", "4c", 0, 0.6573, 0.25], ["Al", "4c", 0, 0.8432, 0.25]], "relaxed_in": "r²SCAN", "starting_structure": "a calculated one from the Alexandria database"}, "values": {"filled_shells": null, "shares_at_the_fermi_level_percent": null}, "ground_state": {"method": "r²SCAN", "program": "our DFT code", "energy_above_hull_meV_per_atom": 38, "magnetic_order": "antiferromagnetic"}, "notes_on_the_results": {"notes": ["A run for this analysis departs from the ground state's: the energy differs by over 25 meV per atom and a moment differs by 0.27 μB. So one of the two isn't converged, or they are in different states. For that reason its figures, which follow, don't count as the crystal's values. Filled states per atom, of the shells that this analysis covers, with their centre, and in brackets their mean energies around the 10% and the 90% mark: Y 4d, 2.1 electrons at −1.44 eV (−4.36 to −0.15); Ag 4d, 9.7 electrons at −5.06 eV (−5.25 to −4.68); Al 3p, 2.5 electrons at −1.75 eV (−4.02 to −0.41). Energies are from the Fermi level, and states are counted down to −12 eV, or −17 for Y 4d and Al 3p. A shell may have gaps between its marks, and a little weight in a distant band can pull either one far out. The d shell of Y is wide enough to take in part of its neighbours' states, so its count can be too high.", "A run for this analysis departs from the ground state's: the energy differs by over 25 meV per atom and a moment differs by 0.27 μB. So one of the two isn't converged, or they are in different states. For that reason its figures, which follow, don't count as the crystal's values. States at the Fermi level, per eV and per atom of each element: Y 4d 0.862, Ag 4d 0.086 and Al 3p 0.434. So the states there are 73% Y 4d, 2% Ag 4d, 12% Al 3p and 12% in other orbitals. The d shell of Y is wide enough to take in part of its neighbours' states, so its share can be too high. All the states, of both spins, per eV and atom: 0.708 at the Fermi level. Below it they average 0.989 over 0.3 eV and 0.780 over 1.5 eV, and above it 1.209 and 0.833. Averaged over about 0.1 eV, the curve that gives those means has 1.200 at its own Fermi level, so the figures at the Fermi level depend much on how the states are smeared and sampled. Within 1.5 eV of the Fermi level, and averaged over about 0.1 eV, that density is highest (1.38) at +0.30 eV, and stays above half of that from −0.33 to +0.47 eV. It is lowest (0.45) at +0.60 eV."]}, "run_times": {"this_property": ["Our DFT code, r²SCAN single point with density of states, 4 runs (20 atoms, 637-point k-mesh for the density of states, spin-polarised): from 2.9 min to 13 min (both of those: 396 k-points) on 16 vCPUs, summing to 30 min."]}}